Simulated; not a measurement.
{"material": "amorphous Mg₆₁Ta₃₂Ni₇", "family": "amorphous metals", "design": {"base": "Mg", "second": "Ni", "second_percent": 7, "third": "Ta", "third_percent": 32, "fourth": null, "fourth_percent": 0}, "nominal_atomic_percent": {"Mg": 61.0, "Ni": 7.0, "Ta": 32.0}, "method": "The learned potential PET-MAD-S 1.6 cooled 6 melts of about 100 atoms (starting temperature 2300 to 2500 K) at 26 to 77 K/ps, with its pressure corrected to DFT's, to 45% of their starting temperature, and then to 300 K in a few ps. r²SCAN then relaxed each glass's atoms and volume at 0 K. So fast a quench leaves more disorder than a real glass has, and the composition may really crystallise or unmix. VASP then calculated the cells in r²SCAN at one k-point, without spin. A cell counts as relaxed if no force is over 0.15 eV/Å. For the moduli, our DFT code relaxed the atoms of each cell further, to a tolerance of 0.01 eV/Å, in r²SCAN at one k-point, at VASP's volume and with spin treated as in VASP. In the cells that gave moduli, atoms moved by up to 0.16 Å, so some of the moduli are of a slightly different structure from the other values'. Our DFT code then relaxed the atoms again under each of six strains, at ±1%. A cell gives no moduli if an atom then moves by over 0.15 Å. The cells that stay elastic may be stiffer than the others. One k-point is coarse for a metal, so a finer mesh could move the moduli either way. The moduli are Voigt's averages, an upper bound. Neighbours are counted within the mean of their solid-angle shells, and their means are over the atoms. The mean bond length averages each kind of bond's median. The formation energy is from the elements' crystals and molecules, whose runs had their own cutoff and k-meshes, with no correction.", "check_against_measurements": {"summary": "Against measurements on amorphous metals, this method's mean error, and its root-mean-square error in a change, were: density 3% high and 9% (31 cases); Young's modulus 9% low and 17% (58 cases, and 2 with no value). Over amorphous materials of all sorts, they were 1% high and 2% for 50 bond lengths, and 1% high and 13% for 53 coordination numbers. No formation energy or thermal conductivity was compared. Magnetisations were compared almost only for alloys rich in Fe, Co and Ni. The spins start parallel, so a dilute alloy can keep a moment here and really be no ferromagnet, as Co₄₅Y₅₅ did, with 0.12 T. Moduli for which DFT relaxed the atoms under strain, as here, weren't compared with measurements. In those that were, a learned potential proposed how the atoms shift, which relaxes them less fully, and so gives stiffer values. So this record's method is probably further below measured moduli, on average, than that comparison shows.", "properties": {"density": {"bar": "missed, with an error in a change of 9%, against a bar of 5.5% and 80% for predicting no change", "least_change_taken_as_resolved": "10%"}, "Young's modulus": {"bar": "unchecked", "least_change_taken_as_resolved": "22%"}}}, "caution": "Some of these results are doubtful; see the notes after them.", "density_g_per_cm3": {"mean": 6.308, "standard_error": 0.017, "cells": 6}, "youngs_modulus_gpa": {"mean": 57.192, "standard_error": 2.681, "cells": 5}, "mean_coordination": {"mean": 12.203, "standard_error": 0.049, "cells": 6}, "mean_bond_length_angstrom": {"mean": 3.04, "standard_error": 0.005, "cells": 6}, "formation_energy_ev_per_atom": {"mean": 0.167, "standard_error": 0.005, "cells": 6}, "reuss_lower_bound_on_youngs_modulus_gpa": 52.279, "neighbours": {"Mg": {"Mg": {"number": 9.197, "median_distance_angstrom": 3.146}, "Ni": {"number": 0.716, "median_distance_angstrom": 2.735}, "Ta": {"number": 2.314, "median_distance_angstrom": 3.097}}, "Ni": {"Mg": {"number": 6.238, "median_distance_angstrom": 2.735}, "Ni": {"number": 0.381, "median_distance_angstrom": 2.685}, "Ta": {"number": 3.571, "median_distance_angstrom": 2.619}}, "Ta": {"Mg": {"number": 4.411, "median_distance_angstrom": 3.097}, "Ni": {"number": 0.781, "median_distance_angstrom": 2.619}, "Ta": {"number": 7.406, "median_distance_angstrom": 2.927}}}, "notes_on_the_results": {"known_limit": "A later test found that the cells of amorphous Mg₆₁Ta₃₂Ni₇ have partly unmixed. On average, Mg is 90% of the atoms in a cell's richer half and 37% in the other, where a random mix would give about 69% and 53%. The means over the cells may therefore depend on their size, and needn't be a uniform film's.", "remarks": ["1 of the 6 melts showed Bragg peaks at first, and ended amorphous only when cooled again, faster.", "Cell 5 gave no elastic constants. An atom moved by over 0.15 Å under a strain of 1%, which doesn't count as elastic."]}, "run_times": ["tight r²SCAN relaxation in our DFT code, 6 runs (100 atoms): 59 to 114 s each on 16 vCPUs (AMD EPYC, Intel Xeon).", "r²SCAN relaxations in our DFT code at a strain of each sign, 32 runs (100 atoms): 100 to 303 s each on 16 vCPUs (AMD EPYC, Intel Xeon)."]}